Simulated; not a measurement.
{"formula": "AgBr", "space_group": "Fm-3m", "property": "the elastic constants, and the bulk, shear and Young's moduli, in a hybrid", "method": {"name": "small strains in a hybrid, starting from the crystal as relaxed in PBE0", "program": "dft", "run_in": "PBE0", "as_run": ["The DFT code strained the relaxed crystal in PBE0. Its stresses are corrected for a coarse k-mesh by runs of r²SCAN."], "in_general": "The crystal is strained slightly along each independent direction, in the hybrid that relaxed it and its own magnetic order. Each cell's atoms are relaxed on a coarse k-mesh, and r²SCAN's change of stress on a fine one corrects for that, except in a magnetic or correlated insulator, or where a strain nearly closes r²SCAN's gap. The moduli are Hill's means at 0 K. The DFT code relaxes the crystal and each strained cell's atoms, and gives the stresses. Our own scripts combine them and fit the constants."}, "notes": ["The DFT code strained the relaxed crystal in PBE0. Its stresses are corrected for a coarse k-mesh by runs of r²SCAN."], "structure": {"cell": {"a": 5.827}, "sites": [["Ag", "4a", 0, 0, 0], ["Br", "4b", 0.5, 0.5, 0.5]], "relaxed_in": "PBE0", "starting_structure": "a measured one from the Crystallography Open Database"}, "values": {"bulk_modulus_in_GPa": 39, "shear_modulus_in_GPa": 10, "Young's_modulus_in_GPa": 26}, "notes_on_the_results": {"notes": ["Elastic constants in GPa (atoms relaxed under strains of about 1%): C₁₁ = 55.1, C₁₂ = 31.6, C₄₄ = 8.2.", "A polycrystal, by Hill's mean: bulk modulus 39.4 GPa, shear modulus 9.5 GPa, Young's modulus 26.4 GPa, Poisson's ratio 0.39.", "Held at the hybrid's lattice and not its own, and with its atoms relaxed, r²SCAN gives a bulk modulus of 40.5 GPa and a shear modulus of 9.5 GPa."]}, "run_times": {"this_calculation": ["r²SCAN relaxation in a fixed cell for the elastic constants, 3 runs (2 atoms, 7×7×7 k-mesh, 1 step): 2 to 4 s each on 4 vCPUs (Intel Xeon), summing to 10 s.", "PBE0 relaxation in a fixed cell for the elastic constants, 2 runs (2 atoms, 5×5×5 k-mesh, 1 step): 9 to 10 s each on 16 vCPUs (AMD EPYC).", "r²SCAN single point for the elastic constants, 4 runs (2 atoms): from 2 s (5×5×5 k-mesh) to 5 s (7×7×7 k-mesh) on 4 vCPUs (Intel Xeon), summing to 13 s.", "Together these used 6.6 vCPU-minutes."]}}